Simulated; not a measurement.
{"formula": "CaCo2CP", "space_group": "Cmcm", "property": "optical response and colour of a metal", "method": {"name": "r²SCAN", "program": "dft", "known_error": "In our tests on 21 metals, its reflectance near 633 nm missed the measured one by 4 percentage points in the median, but by 19 to 28 in copper, TiN and AuAl₂, and in an earlier test by 38 in VN."}, "notes": ["The spectrum is that of independent particles, without local fields or spin–orbit coupling. The free electrons' damping isn't calculated, but taken as 0.1 eV. The transitions between bands are smeared by 0.1 eV, and their lifetimes, which would smooth peaks and dips, are left out.", "A reflectance is a flat surface's at normal incidence, and the colour is that of its mirror reflection in daylight. They and ε are means over polarisations. The film is free-standing and has that mean ε, and the sunlight is AM1.5G. The sphere is far smaller than the wavelength, and a value for a range is a mean over photon energy. The dip is the lowest clear local minimum from 390 to 750 nm, and its place is only rough.", "The lowest plasmon is taken as the first energy at which ε₁ rises through zero with an ε₂ under 2, or under 5 if that zero is sharp. The strongest peak of energy loss can lie far higher.", "The remaining notes are on the crystal's structure and ground state.", "r²SCAN puts the magnetic metals Cr, Fe and Co too low in energy beside many of their compounds, so one that has been made can seem unstable, most of all where that element is among its competing phases."], "values": {"unscreened_plasma_energy_of_free_electrons_eV": 3.55, "least_unscreened_plasma_energy_over_polarisations_eV": 2.82, "polarisation_of_plasmon_and_onset": "along b", "lowest_plasmon_eV": 7.79, "interband_onset_eV": null, "reflectance_percent": {"450 nm": 53, "550 nm": 49, "633 nm": 49, "650 nm": 49}, "permittivity_at_633_nm": {"ε1": 6.0, "ε2": 20}, "dip_in_reflectance": {"wavelength_nm": 510, "reflectance_percent": 47}, "interband_ε2": {"0.5 eV": 13, "0.75 eV": 16, "1 eV": 21, "1.25 eV": 26, "1.5 eV": 23, "2 eV": 20, "3 eV": 14, "5 eV": 4.7}, "colour_CIELAB": {"L*": 75, "a*": 3, "b*": -3, "C*": 4}, "sunlight_absorbed_by_an_opaque_piece_percent": 49, "daylight_through_a_10_nm_film_percent": 23, "width_of_hyperbolic_range_eV": 0.0, "absorption_of_a_small_sphere_in_water_um2_per_um3": {"400 to 700 nm": 13, "700 to 1350 nm": 4.7}, "mean_interband_ε2_from_800_to_2500_nm": 20}, "structure": {"cell": {"a": 3.711, "b": 10.261, "c": 6.547}, "sites": [["Ca", "4c", 0, 0.4514, 0.25], ["Co", "8f", 0, 0.1644, 0.0546], ["C", "4a", 0, 0, 0], ["P", "4c", 0, 0.731, 0.25]], "relaxed_in": "r²SCAN", "starting_structure": "a calculated one from the Alexandria database"}, "ground_state": {"method": "r²SCAN", "program": "dft", "energy_above_hull_meV_per_atom": 120, "magnetic_order": "none"}, "notes_on_the_results": {"notes": ["The free electrons' plasma energy is 3.55 eV (2.8 along a, 4.2 along b and 3.5 along c). The plasmon is given for light polarised along b, where the crystal conducts best. That polarisation's ε₁ first rises through zero at 0.66 eV, but with an ε₂ of 23 that is too damped to count as a plasmon. The lowest zero that is sharp, or has little loss, is the plasmon at 7.79 eV. By axis, the lowest plasmons are: none under 8 eV (a zero at 0.57 eV is too damped) along a, 7.79 eV (a zero at 0.66 eV is too damped) along b and none under 8 eV (a zero at 0.71 eV is too damped) along c.", "Up to 8 eV, the mean ε₂ of the transitions between bands has local peaks of 26 at 1.3 eV, 22 at 2.7 eV and 6.1 at 6.8 eV. For light polarised along b, the ε₂ of the transitions between bands is already over 1 at 0.3 eV, the lowest energy that is looked at, so no onset is given. A clear window, in which it stays under 1 just above the plasmon, is looked for only where the plasmon lies under 5 eV.", "At 633 nm, by axis, ε is 3.3 + 14i along a, 2.1 + 27i along b and 13 + 18i along c. Depending on the polarisation, it reflects 45% along a, 57% along b and 46% along c, a contrast of 12 points.", "Between 0.5 and 5 eV, a small sphere of it in water absorbs with its most prominent peak at 4.76 eV, where its cross-section for each volume is 85 μm² per μm³ and ε is −3.5 + 4.2i for the polarisation that absorbs most. The sphere's plasmon needs ε₁ near −3.5 and a small ε₂.", "From 3.75 eV to 7.78 eV, ε₁ is negative for one polarisation and positive for another, and that is the widest of several such stretches. But to count as hyperbolic it has to be larger in size than ε₂ in both, and no such range is 0.05 eV wide. Within that stretch it comes nearest at 4.72 eV, where ε is 3.0 + 5.2i along a, −3.8 + 4.2i along b and −1.5 + 4.3i along c."]}, "run_times": {"this_property": ["r²SCAN single point with independent-particle optics (10 atoms, 540 k-points, 270-point k-mesh for the optics, 125 bands, k·p interpolation between the k-points): 1.8 min on 4 vCPUs (AMD EPYC)."]}}